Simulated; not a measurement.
{"formula": "AgCuGa2O4", "space_group": "P-6m2", "property": "point defect", "of": {"defect": "Mg on Cu's site"}, "method": {"name": "r²SCAN supercell at one k-point, searched from several starting structures in PBEsol, corrected for its size, and set against HSE06's band edges", "program": "VASP 6.6.1, with our DFT code for the band edges and the permittivity, and pydefect 0.10.1 for the correction"}, "notes": ["Charges from +1 to −1 were calculated, in a supercell of 96 atoms whose images lie 10.3 Å apart. There, at one mean-value k-point, away from Γ, VASP relaxed seven defect structures with PBEsol, and then, with r²SCAN, the best at each charge that the defect held. A relaxation stops, often at its first step in the second functional, once it is predicted to gain under 4 meV more in the first or 8 meV in the second, and that gain is counted. One that runs out of steps may have up to 50 meV left. The size correction (after Kumagai and Oba) uses a static permittivity of 7.6 to 11.6 by axis.", "O₂ is taken as no richer than at 1000 K and 1 bar, and all else is at 0 K.", "Only the nearest neighbours are listed, so longer bonds may be left out.", "The remaining notes are on the crystal's structure and ground state.", "r²SCAN binds monovalent Cu in oxides too weakly against divalent Cu and the metal, by about 0.1 eV for each Cu atom in our test against measurement. So it makes Cu₂O unstable against CuO and Cu, though the real one is stable.", "r²SCAN puts Cu's and Ag's filled d levels too high, so such a compound's gap is typically 0.8 to 1.5 eV too narrow, and can close."], "caution": "Some of these results are doubtful; see the notes after them.", "values": {"host_band_gap_eV": 1.64, "stable_charges": [1, 0], "transition_levels": [{"charges": "+1/0", "above_valence_band_eV": 1.58, "below_conduction_band_eV": 0.06, "kind": "shallow donor"}], "formation_energy_with_fermi_level_at_valence_band_top_eV": {"+1": 1.52, "0": 3.1}, "formation_energy_with_fermi_level_in_mid_gap_eV": 2.34, "growth_for_these_energies": {"favours_the_defect": "most", "chemical_potentials_from_elements_at_0_K_eV": {"Mg": -5.21, "Cu": -0.44}, "in_equilibrium_with": ["the phases into which the crystal would decompose, in its place", "solid CuO from the Materials Project", "solid Ga₂O₃ from the Materials Project", "solid MgGa₂O₄ from OQMD"]}}, "structure": {"cell": {"a": 2.976, "c": 11.924}, "sites": [["Ag", "1a", 0, 0, 0], ["Cu", "1d", "1/3", "2/3", 0.5], ["Ga", "2i", "2/3", "1/3", 0.2605], ["O", "2g", 0, 0, 0.1763], ["O", "2h", "1/3", "2/3", 0.3449]], "relaxed_in": "r²SCAN", "starting_structure": "a calculated one from the Open Quantum Materials Database"}, "ground_state": {"method": "r²SCAN", "program": "our DFT code", "energy_above_hull_meV_per_atom": 31, "magnetic_order": "none"}, "notes_on_the_results": {"notes": ["Aligned by the mean electrostatic potential, HSE06's valence-band top lies 0.78 eV below r²SCAN's, and its conduction-band bottom 0.23 eV above r²SCAN's, whose gap is 0.64 eV with the supercell's settings. Unless it is said below, a deep level stays put while those edges move, so its depth changes by that edge's shift.", "The level (+1/0) is shallow: no deeper state of its electron was found by a search that began in PBEsol, and a hydrogen-like model with a calculated band mass of 0.47 free-electron masses binds it by roughly 0.063 eV.", "At a charge of +1, it has 2 O at 1.89 Å, where Cu had 2 O at 1.85 Å.", "These energies put the crystal 31 meV per atom above its competing phases of other formulas, so it is taken as level with them, which narrows the chemical potentials' range or fixes them.", "At a charge of −1 the extra electrons spread widely from each of the search's usual starting structures that settled in PBEsol, whose conduction band lies too low. So two distorted starting structures were relaxed again at a k-point where that band lies 0.70 eV higher. None gave a settled structure with those electrons localised in the gap. A DX centre isn't ruled out."], "on_the_method": {"known_error": "Twenty donors' levels were 0.15 eV from measured ones on average, but the seven deeper than 0.1 eV were 0.4 off and the worst 1.4; formation energies were 0.5 eV off for Schottky and Frenkel pairs, nearly all in halides, and a like calculation of neutral oxygen vacancies was 0.8 eV off."}}, "run_times": {"this_property": ["Our DFT code, r²SCAN single point (8 atoms, 128 k-points): 8 s on 4 vCPUs (AMD EPYC).", "Our DFT code, HSE06 single point with band energies (8 atoms, 243 k-points, bands at 4 k-points): 70 s on 16 vCPUs (AMD EPYC).", "Our DFT code, r²SCAN single point with band energies (8 atoms, 300 k-points, bands at 4 k-points): 6 s on 4 vCPUs (AMD EPYC).", "Our DFT code, r²SCAN DFPT Γ-point phonons, permittivity and Born charges with their ground state (8 atoms, 363 k-points, further k-points of its own for the field's response): 34 s on 16 vCPUs (AMD EPYC).", "pydefect, finite-size charge corrections, 6 runs: 2 to 4 s each on 4 vCPUs (AMD EPYC), summing to 20 s.", "Its runs, timed or not, include those on the perfect crystal, and any on an element, but not those behind its hull of competing phases."]}}